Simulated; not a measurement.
{"formula": "LiErO2", "space_group": "P2_1/c", "property": "elastic stiffness", "method": {"name": "r²SCAN, from the stresses under strains of about 1% with the atoms relaxed, at 0 K", "program": "our DFT code", "known_error": "In our tests of r²SCAN on semiconductors and insulators without moments, the bulk modulus was typically 6% from the measured one (167 crystals), and the shear modulus 4%, mostly too high (57)."}, "notes": ["The constants are the independent ones, in Voigt's notation, with x along a and y in the plane of a and b.", "The first three moduli are a polycrystal's, as Hill's means of Reuss's and Voigt's bounds, and they give the sound speeds and the Debye temperature. The hydrostatic bulk modulus is a single crystal's, in the limit of zero pressure. The minimum conductivity is Cahill's estimate of what vibrations alone would carry in the same solid fully disordered, at high temperature, and isn't the crystal's.", "An elastically stable crystal can still have unstable vibrations.", "With 4f held in the core, any softening from those electrons' order or their response to a strain is left out. In our tests on 19 such crystals of trivalent lanthanides, eight of them elements, the bulk modulus was typically 4% from the measured one.", "The remaining notes are on the crystal's structure and ground state.", "A real form can lie above another if it is made at high pressure or temperature. DFT can also misrank two forms, as r²SCAN puts rutile above anatase, and hcp Co above bcc.", "Er is calculated as trivalent, with its 4f electrons held in the core, so their moment and levels are left out. Its PAW file is pslibrary's, regenerated with an added f projector that was set by agreement with VASP.", "The gap in r²SCAN is usually too narrow, but the 4f levels that are left out, above all Pr's and Tb's, can really lie inside a wide gap, and make the real one narrower still."], "caution": "The crystal's structure or ground state is in some doubt; see the notes after the results.", "values": {"bulk_modulus_GPa": 118, "shear_modulus_GPa": 54.5, "young_modulus_GPa": 142, "poisson_ratio": 0.3, "elastically_stable": true, "elastic_constants_GPa": {"C11": 159, "C12": 88.9, "C13": 83.9, "C22": 230, "C23": 108, "C33": 209, "C44": 63.2, "C55": 63.7, "C66": 56.4, "C15": 43.1, "C25": 2.0, "C35": 29.2, "C46": -0.9}, "density_g_per_cm3": 6.87, "hydrostatic_bulk_modulus_GPa": 106, "bulk_modulus_bounds_GPa": [106, 129], "shear_modulus_bounds_GPa": [51.2, 57.8], "universal_anisotropy_index": 0.86, "bulk_over_shear_modulus": 2.16, "young_moduli_along_x_y_z_GPa": [92.4, 146, 140], "linear_compressibilities_along_x_y_z_per_TPa": [5.78, 0.87, 2.74], "longitudinal_sound_speed_km_per_s": 5.26, "transverse_sound_speed_km_per_s": 2.82, "mean_sound_speed_km_per_s": 3.15, "debye_temperature_K": 404, "minimum_lattice_thermal_conductivity_W_per_m_K": 1.1}, "structure": {"cell": {"a": 6.078, "b": 6.09, "c": 6.158, "beta": 119.01}, "sites": [["Li", "4e", 0.2115, 0.1543, 0.4395], ["Er", "4e", 0.2653, 0.6302, 0.5198], ["O", "4e", 0.0453, 0.6091, 0.7361], ["O", "4e", 0.4906, 0.1692, 0.1596]], "relaxed_in": "r²SCAN", "starting_structure": "a measured one from the Crystallography Open Database"}, "ground_state": {"method": "r²SCAN", "program": "our DFT code", "energy_above_hull_meV_per_atom": 13, "magnetic_order_without_4f_moments": "none"}, "notes_on_the_results": {"notes": ["The remaining notes are on the crystal's structure and ground state.", "The crystal lies 13 meV per atom above another structure of this formula, one built by analogy with a form of LiDyO₂, in space group Pnma."]}, "run_times": {"this_property": ["Our DFT code, r²SCAN relaxation in a fixed cell for the elastic constants, 9 runs (16 atoms, 90 k-points): from 12 s (5 steps) to 39 s (6 steps) on 16 vCPUs (Intel Xeon), summing to 3.3 min."]}}